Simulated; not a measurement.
{"formula": "CuAu4", "space_group": "I4/mmm", "property": "electric field gradients and quadrupole couplings", "method": {"name": "r²SCAN", "program": "dft", "known_error": "In our tests on 74 crystals, 83 quadrupole couplings of various elements lay typically 10% from the measured ones, and within 25% four times in five, though small ones can be far off."}, "notes": ["Spin–orbit coupling is left out, which can move the gradients at and beside Au. In our tests it moved some heavy elements' by next to nothing, and Bi's in Bi₂Se₃ by over half."], "caution": "Some of these results are doubtful; see the notes after them.", "values": {"sites": null}, "structure": {"cell": {"a": 2.933, "c": 18.982}, "sites": [["Cu", "2a", 0, 0, 0], ["Au", "4e", 0, 0, 0.1963], ["Au", "4e", 0, 0, 0.4121]], "relaxed_in": "r²SCAN", "starting_structure": "a calculated one from the Alexandria database"}, "ground_state": {"method": "r²SCAN", "program": "dft", "energy_above_hull_meV_per_atom": 1, "magnetic_order": "none"}, "notes_on_the_results": {"notes": ["The gradients are for atoms at rest. Vzz is the tensor's principal value of largest size, in 10²¹ V/m², and η its asymmetry. C_Q is the size of eQVzz/h, for ¹⁹⁷Au, which has spin 3/2 and Q = +547 mb (Stone, IAEA, INDC(NDS)-0833, 2021). A site's number counts its element's sites in the structure's order. None is given as a value, since a gradient at Au didn't settle.", "The gradient at Au1 didn't settle, since its Vzz of about −0.49 changes by 0.27 on a coarser mesh of k-points.", "At Au2, Vzz = +1.66 along c and η = 0, so ¹⁹⁷Au has C_Q = 21.9 MHz and its NQR line at 11.0 MHz.", "By Löwdin's projections, Au2's d orbitals hold 9.77 electrons, and dxy + dx²−y² − (dxz + dyz)/2 − dz² is 0.00, with z along the axis of Vzz. These counts move charge from anions to cations, so they compare only between sites with like neighbours, and to about 0.03 electron. A positive imbalance makes Vzz more positive, but uneven p orbitals, which aren't counted, often outweigh it.", "Vzz at other sites: Cu −0.21. Vzz at Cu is unsure, since it changes much with the k-points.", "At another element's site that isn't called unsure, a coarser mesh of k-points may change the gradient by up to a quarter, or by 0.04 × 10²¹ V/m² where it is small.", "The remaining notes are on the crystal's structure and ground state.", "Learned potentials relaxed some other structures of this formula and put them higher, and DFT didn't calculate them, so one may still be lower."]}, "run_times": {"this_property": ["r²SCAN single point with electric field gradients, 2 runs (5 atoms, 800 eV cutoff): 26 s (2,304 k-points) and 50 s (5,400 k-points) on 4 vCPUs (AMD EPYC).", "r²SCAN single point (5 atoms, 1,152 k-points): 11 s on 4 vCPUs (AMD EPYC).", "Together these used 5.8 vCPU-minutes."]}}